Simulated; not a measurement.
{"formula": "ScP3O9", "space_group": "Cc", "property": "Pockels effect", "method": {"name": "r²SCAN perturbation theory for χ⁽²⁾, the Raman tensors, the Born charges and the vibrations at Γ, in a clamped cell at 0 K and at low optical frequency", "program": "The DFT code, with our own scripts for combining those by Veithen, Gonze and Ghosez's formula", "known_error": "In our tests on ten bulk crystals with gaps over 1.5 eV in r²SCAN, a main entry was typically 16% from the measured one and 0.6 to 1.3 times it, but three or four times off against films of AlN and GaN, and other entries were rougher."}, "notes": ["r is in Voigt's notation, with x along a, y along b and z normal to both. Symmetry gives the entries that aren't listed, and all change sign in the inverted crystal.", "Each largest value is over all polarisations of the light and directions of the field. The field's sense, which isn't given, is the one that makes r positive, and its parts' signs follow that.", "A field E changes the refractive index n by −n³rE/2.", "The electrons' and the ions' parts are given for the six largest entries only.", "The remaining notes are on the crystal's structure and ground state.", "The gap in r²SCAN is typically 20 to 30% too narrow, by our tests."], "caution": "The crystal's structure or ground state is in some doubt; see the notes after the results.", "values": {"largest_r_pm_per_V": 1.11, "largest_n3r_pm_per_V": 4.64, "largest_n3r_over_the_permittivity_along_the_field_pm_per_V": 0.73, "of_the_largest_r": {"light_polarised": "at θ = 53° from z and φ = 89° from x", "field": "at θ = 66° from z and φ = 79° from x", "electrons_part_pm_per_V": 0.53, "ions_part_pm_per_V": 0.58, "clamped_permittivity_along_the_field": 6.39, "vibrations_that_give_most": [{"frequency_cm-1": 301, "part_pm_per_V": 0.44, "kinetic_energy": "57% on Sc and 38% on O"}]}, "r_pm_per_V": {"r42": 1.03, "r23": 0.88, "r11": 0.57, "r13": -0.41, "r33": -0.3, "r21": 0.3, "r51": -0.24, "r62": 0.1, "r53": -0.1, "r31": 0.01}, "electrons_parts_pm_per_V": {"r42": 0.49, "r23": 0.49, "r11": 0.27, "r13": -0.13, "r33": -0.15, "r21": 0.03}, "ions_parts_pm_per_V": {"r42": 0.54, "r23": 0.39, "r11": 0.29, "r13": -0.28, "r33": -0.15, "r21": 0.27}, "refractive_indices_for_light_polarised": {"at θ = 16° from z and φ = 0° from x": 1.61, "along b": 1.614, "at θ = 74° from z and φ = 180° from x": 1.632}}, "structure": {"cell": {"a": 13.619, "b": 6.569, "c": 9.718, "beta": 127.13}, "sites": [["Sc", "4a", 0, 0.2358, 0], ["P", "4a", 0.1439, 0.1044, 0.829], ["P", "4a", 0.2417, 0.4329, 0.7285], ["P", "4a", 0.3543, 0.0851, 0.6691], ["O", "4a", 0.0397, 0.1228, 0.8393], ["O", "4a", 0.1285, 0.0444, 0.2018], ["O", "4a", 0.1536, 0.4182, 0.0952], ["O", "4a", 0.1709, 0.323, 0.7908], ["O", "4a", 0.2599, 0.2615, 0.6295], ["O", "4a", 0.2692, 0.067, 0.0145], ["O", "4a", 0.3621, 0.4905, 0.3824], ["O", "4a", 0.3974, 0.0217, 0.3318], ["O", "4a", 0.4488, 0.1678, 0.653]], "relaxed_in": "r²SCAN", "starting_structure": "a calculated one from the Materials Cloud three-dimensional crystals database, as copied in the data set Massive Atomic Diversity"}, "ground_state": {"method": "r²SCAN", "program": "dft", "energy_above_hull_meV_per_atom": 8, "magnetic_order": "none"}, "notes_on_the_results": {"notes": ["The electrons' response keeps r²SCAN's own gap, which is about 5.8 eV on its k-mesh, though a mesh can miss the band edges. The cell is clamped, as above its acoustic resonances, so the part that a piezoelectric strain adds is left out.", "The product n³r is largest for about the same light and field as r.", "The ratio of n³r to the clamped permittivity along the field is largest for about the same light and field as r.", "The remaining notes are on the crystal's structure and ground state.", "The crystal lies 8 meV per atom above another structure of this formula, one from the Materials Project in space group I-43d."]}, "run_times": {"this_property": ["r²SCAN DFPT Raman tensors and χ⁽²⁾ with their ground state (26 atoms, 18 k-points, further k-points of its own for the field's response): 56 s on 16 vCPUs (AMD EPYC).", "r²SCAN DFPT Γ-point phonons, permittivity and Born charges with their ground state (26 atoms, 36 k-points, further k-points of its own for the field's response): 69 s on 16 vCPUs (AMD EPYC).", "Together these used 33 vCPU-minutes."]}}